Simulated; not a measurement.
{"formula": "Mg3V2O8", "space_group": "R-3m", "property": "point defect", "of": {"defect": "Ni on Mg's site"}, "method": {"name": "r²SCAN supercell at one k-point, searched from several starting structures in PBEsol, relaxed in VASP, given its energies by single points in our DFT code, corrected for its size, and set against HSE06's band edges", "program": "VASP 6.6.1 for the supercells' structures, with our DFT code for their energies, our DFT code for the band edges and the permittivity, and pydefect 0.10.1 for the correction", "known_error": "Twenty-nine levels of Ti to Cu, nearly all in tetrahedral semiconductors, were 0.2 eV from measured ones on average, but both in gaps of over 3.5 eV were 0.8 too high; formation energies were 0.5 eV off for Schottky and Frenkel pairs, nearly all in halides, and a like calculation of neutral oxygen vacancies was 0.8 eV off. All those tests but the oxygen vacancies' had VASP's energies for the supercells, and not our DFT code's. The cells weren't relaxed again in our DFT code, which would usually change the energies only slightly. A capture's relaxation and emission peak are more sensitive to that."}, "notes": ["Charges from +2 to −2 were calculated, in a supercell of 78 atoms whose images lie 9.8 Å apart. There, at one mean-value k-point, away from Γ, VASP relaxed 25 defect structures with PBEsol, and then, with r²SCAN, the best at each charge that the defect held. A relaxation stops, often at its first step in the second functional, once it is predicted to gain under 4 meV more in the first or 8 meV in the second, and that gain is counted. One that runs out of steps may have up to 50 meV left. The size correction (after Kumagai and Oba) uses a static permittivity of 8.4 to 9.3 by axis.", "Where Ni has a partly filled d or f shell, its levels are less sure, since r²SCAN misplaces such a shell.", "The remaining notes are on the crystal's structure and ground state.", "In our tests on thirteen oxides of pentavalent V, the gap in r²SCAN was from 13% narrower than the measured one to 30% wider, and more often wider."], "caution": "The crystal's structure or ground state is in some doubt; see the notes after the results.", "structure": {"cell": {"a": 5.992, "c": 13.728}, "sites": [["Mg", "9d", 0.5, 0, 0.5], ["V", "6c", 0, 0, 0.3759], ["O", "6c", 0, 0, 0.2445], ["O", "18h", 0.154, 0.846, 0.5824]], "relaxed_in": "r²SCAN", "starting_structure": "a calculated one from the Materials Project"}, "values": {"host_band_gap_eV": 4.98, "stable_charges": [2, 1, 0, -1], "transition_levels": [{"charges": "+2/+1", "above_valence_band_eV": 0.84, "below_conduction_band_eV": 4.13}, {"charges": "+1/0", "above_valence_band_eV": 1.38, "below_conduction_band_eV": 3.6}, {"charges": "0/-1", "above_valence_band_eV": 4.43, "below_conduction_band_eV": 0.55}], "formation_energy_with_fermi_level_at_valence_band_top_eV": {"+2": -2.15, "+1": -1.3, "0": 0.08, "-1": 4.5, "-2": 9.85}, "formation_energy_with_fermi_level_in_mid_gap_eV": 0.08, "growth_for_these_energies": {"favours_the_defect": "most", "chemical_potentials_from_elements_at_0_K_eV": {"Ni": -1.27, "Mg": -4.96}, "in_equilibrium_with": ["solid Ni₃V₂O₈ from the Materials Project"]}, "unpaired_electrons": {"+2": 0, "+1": 1, "0": 2, "-1": 1}, "capture_of_a_carrier": {"charge_before": 1, "captures": "electron", "zero_phonon_line_eV": 3.6, "relaxation_energy_eV": 0.92, "mean_phonon_energy_meV": 79, "huang_rhys_factor": null, "classical_barrier_to_nonradiative_capture_eV": null, "emission_peak_if_radiative_eV": 2.67, "emission_width_at_300_K_eV": 0.67}}, "ground_state": {"method": "r²SCAN", "program": "our DFT code", "energy_above_hull_meV_per_atom": 19, "magnetic_order": "none"}, "notes_on_the_results": {"notes": ["Aligned by the mean electrostatic potential, HSE06's valence-band top lies 0.74 eV below r²SCAN's, and its conduction-band bottom 0.54 eV above r²SCAN's, whose gap is 3.69 eV with the supercell's settings. Unless it is said below, a deep level stays put while those edges move, so its depth changes by that edge's shift.", "The formation energies and levels are from single points in our DFT code with r²SCAN, at the same k-point, on the structures that VASP relaxed: the perfect cell's and the defect's at charges of +2, +1, 0, −1 and −2. The elements' energies are our DFT code's too, as the chemical potentials are. The structures, the spins, the orbitals that decide which states count and the relaxation that follows a capture are VASP's. So are r²SCAN's own gap and band edges above, and the energy by which the perfect crystal traps a carrier, which therefore compares only roughly with the energies here.", "At a charge of 0, with two unpaired electrons and 82% of the atoms' spin on one Ni, it has 6 O at 2.02 to 2.08 Å, where Mg had 6 O at 2.03 to 2.13 Å. At a charge of −1, with one unpaired electron and 58% of the atoms' spin on one Ni, it has 6 O at 2.02 to 2.13 Å, where Mg had 6 O at 2.03 to 2.13 Å. At a charge of +1, with one unpaired electron and 72% of the atoms' spin on one Ni, it has 6 O at 1.89 to 2.09 Å, where Mg had 6 O at 2.03 to 2.13 Å. At a charge of +2, it has 6 O at 1.90 Å, where Mg had 6 O at 2.03 to 2.13 Å.", "At a charge of −2 it or the atoms near it can rearrange, but the best such structure that was found misses being stable by 0.37 eV where it comes nearest: it has 4 O at 1.85 to 2.07 Å, where Mg had 6 O at 2.03 to 2.13 Å (of which 3 O are now 3.12 to 3.47 Å away), and lies 1.6 Å off the site.", "At a charge of +1 the defect can capture an electron from the conduction-band bottom, which frees 3.60 eV. The atoms then move, by 1.5 amu^½ Å in mass-weighted distance, and give 0.92 eV to phonons, so the emission peaks at 2.67 eV. Of that relaxation, 0.32 eV is the correction for the cell's size, mostly for the ions' polarisation beyond it. The motion and its forces are only those within the cell. By the forces that set off that motion, the phonons' mean energy is 79 meV. That makes the band 0.64 eV wide at half its height in the cold, and 0.67 eV at 300 K. The classical barrier to capture and the Huang–Rhys factor are too sensitive to the small forces that were left on the initial structure to be given. Any error in HSE06's gap passes into these energies. Stiff modes rule the phonons' mean energy, so a Huang–Rhys factor made from it would be a lower bound. This isn't the light of a transition within Ni's own d or f shells, which wasn't calculated. The electron is taken from its band's edge, though by this method it first traps itself in this crystal, by 0.84 eV, which would lower the zero-phonon line by as much. In our tests in GaN, this method's emission peaks were 0.15 to 0.9 eV too low.", "O₂ is taken as no richer than at 1000 K and 1 bar, and all else is at 0 K. With the Fermi level less than 1.30 eV above the valence-band top, or less than 0.47 eV below the conduction-band bottom, its energy is below zero, so it would form until it had pushed the Fermi level back.", "By this method, the last electron at a charge of −1 is bound hardly more deeply, if at all, than one that traps itself in the perfect crystal, which gains 0.84 eV with its self-interaction avoided. So it may belong or pass to the host, and that charge may not be stable. An electron that might trap itself beside it wasn't sought. Only the nearest neighbours are listed, so longer bonds may be left out. In such a compound of V, HSE06's gap may be too wide as well as too narrow, and the levels' depths err with it. The edges' error also passes into the formation energies of charged states, and of those with a shallow or localised carrier.", "The remaining notes are on the crystal's structure and ground state.", "The crystal lies 19 meV per atom above another structure of this formula, one from the Materials Project in space group Cmce."]}, "run_times": {"this_property": ["Our DFT code, r²SCAN single point (13 atoms, 4×4×4 k-mesh): 5 s on 4 vCPUs (AMD EPYC).", "Our DFT code, HSE06 single point with band energies (13 atoms, 50 k-points, bands at 4 k-points): 32 s on 16 vCPUs (AMD EPYC).", "Our DFT code, r²SCAN single point with band energies (13 atoms, 5×5×5 k-mesh, bands at 4 k-points): 6 s on 4 vCPUs (AMD EPYC).", "Our DFT code, r²SCAN DFPT Γ-point phonons, permittivity and Born charges with their ground state (13 atoms, 4×4×4 k-mesh, further k-points of its own for the field's response): 18 s on 16 vCPUs (AMD EPYC).", "pydefect, finite-size charge corrections, 25 runs: 2 to 3 s each on 4 vCPUs, summing to 63 s.", "Our DFT code, r²SCAN single point, 6 runs (78 atoms, 1 k-point): from 12 s to 55 s (spin-polarised, charged cell) on 4 vCPUs (Intel Xeon), summing to 3.4 min.", "Its runs, timed or not, include those on the perfect crystal, and any on an element, but not those behind its hull of competing phases."]}}